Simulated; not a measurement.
{"formula": "Cs6Au2IBr3", "space_group": "C2/m", "property": "Bader charges", "method": {"name": "r²SCAN+rVV10, with Bader's analysis of the density", "program": "our DFT code", "known_error": "In our tests on over 100 crystals, our DFT code's and VASP's mean charges of an element differed by 0.01 e in the median, and by about 0.3 e at most, in perchlorates, where our DFT code's match a calculation with all the electrons."}, "notes": ["A Bader charge is not an oxidation state: in a salt it's usually smaller, and in an alloy it also counts how the atoms share the space.", "Our own script averages the atoms' charges, and gives any maximum of the density on a bond between two like atoms of a non-metal or metalloid to those atoms.", "The values leave out spin–orbit coupling.", "The remaining notes are on the crystal's structure and ground state.", "In our tests on compounds of Rh, Ir, Pd, Pt or Au with oxygen or a halogen, the gap in r²SCAN+rVV10 was typically 30 to 50% narrower than HSE06's, which may itself be too wide."], "values": {"mean_charges_e": {"Cs": 0.81, "Au": -0.79, "I": -0.8, "Br": -0.83}, "mean_basin_volumes_Å3": {"Cs": 41.1, "Au": 52.8, "I": 60.8, "Br": 48.7}}, "structure": {"cell": {"a": 22.467, "b": 5.14, "c": 10.324, "beta": 103.72}, "sites": [["Cs", "4i", 0.1665, 0, 0.5839], ["Cs", "4i", 0.172, 0, 0.0874], ["Cs", "4i", 0.4979, 0, 0.7359], ["Au", "4i", 0.3316, 0, 0.6638], ["I", "2a", 0, 0, 0], ["Br", "2c", 0, 0, 0.5], ["Br", "4i", 0.336, 0, 0.1679]], "relaxed_in": "r²SCAN+rVV10", "starting_structure": "a calculated one from the Alexandria database"}, "ground_state": {"method": "r²SCAN+rVV10", "program": "our DFT code", "energy_above_hull_meV_per_atom": 70, "magnetic_order": "none"}, "notes_on_the_results": {"notes": ["The basins leave out 3% of the cell, where the density is under 0.001 electrons per bohr³."]}, "run_times": {"this_property": ["Our DFT code, r²SCAN+rVV10 single point with Bader charges (12 atoms, 80 k-points): 23 s on 16 vCPUs (Intel Xeon)."]}}